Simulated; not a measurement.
{"formula": "Sc3NiSi3", "space_group": "Pnma", "property": "magnetic ground state among collinear orders", "method": {"name": "r²SCAN", "program": "dft", "known_error": "On metals with no moment on V to Ni or in an f shell in our tests, it told rightly whether a magnet has a net moment or is an antiferromagnet in 4 of 7, gave moments to 7 of 18 that have no magnetic order, and made weak magnets' moments several times too large. Its competing phases and elements may have used any of our builds. Put on one zero, their energies agreed within 0.13 meV per atom in nine of ten, but about one magnetic run in fifty ended in another state."}, "notes": ["The moments are spins alone, and a site's is that within a sphere whose radius is about 0.4 of its atom's shortest bond.", "A label such as Sc2 counts that element's sites, in the structure's order.", "The polarisation is averaged over about 0.1 eV."], "caution": "Some of these results are doubtful; see the notes after them.", "values": {"magnetic_order": "ferromagnetic", "kind_of_order_is_decided_in_this_method": false, "net_moment_μB_per_formula_unit": 0.26, "magnetisation_T": 0.027, "site_moments_μB": {"Sc2": 0.07, "Sc3": 0.04}, "spin_polarisation_at_fermi_level_percent": 1, "list_of_orders": [{"order": "parallel spins", "energy_meV_per_magnetic_atom": -1.9}, {"order": "no moments", "energy_meV_per_magnetic_atom": 0}]}, "structure": {"cell": {"a": 11.638, "b": 3.984, "c": 9.977}, "sites": [["Sc", "4c", 0.0268, 0.25, 0.1192], ["Sc", "4c", 0.0977, 0.25, 0.42], ["Sc", "4c", 0.3021, 0.25, 0.1608], ["Ni", "4c", 0.1794, 0.25, 0.8859], ["Si", "4c", 0.0429, 0.25, 0.6973], ["Si", "4c", 0.3228, 0.25, 0.5061], ["Si", "4c", 0.3393, 0.25, 0.7492]], "relaxed_in": "r²SCAN", "starting_structure": "a guess, made by putting other elements into another crystal's structure, and relaxing or resizing it with learned potentials"}, "ground_state": {"method": "r²SCAN", "program": "dft", "energy_above_hull_meV_per_atom": 19}, "notes_on_the_results": {"notes": ["By their coarse meshes of k-points, the list's energies can be several meV off.", "The crystal lies 19 meV per atom above another structure of this formula, one from the Materials Project in space group C2/m.", "The magnetic order is undecided, since the lowest states are too close to rank with confidence. The values are for one of them. DFT often gives a metal weak moments that the real one lacks, so this one's may not be real.", "No state is clearly lower than this one, of those found from eight collinear starts. The list's distances and energies, per magnetic atom, are from rougher runs with fewer k-points, on the structure relaxed from parallel spins. With the full k-points, and relaxed only where that promised a gain, the best other state lies 0.9 meV per magnetic atom higher. One rougher run, whose opposed spins are slight within the atomic spheres, ended 1.7 meV per magnetic atom below parallel spins, and isn't counted among the other states. The atoms that count as magnetic here are 2/3 of the Sc."]}}